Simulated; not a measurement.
{"formula": "ZrTi2Al4", "space_group": "I4/mmm", "property": "surface energy and work function", "of": {"face": "(1 1 0)", "terminations": ["ZrAl2, with Al at 1.85 Å beneath it as cut", "Al, with 2 Ti at 0.52 Å beneath it as cut"]}, "method": {"name": "r²SCAN on a slab", "program": "dft", "known_error": "In our r²SCAN tests on four faces of Fe and Ni, work functions were 0.25 to 1.0 eV too low, and Fe's mean surface energy matched measurement; other magnets' are untested."}, "notes": ["The slab was started in the crystal's magnetic order, and no other was tried at the face.", "The surface stress is rough: in our test on one face of a metal, it went from 0.8 to 1.9 N/m with the mesh and the thickness.", "The moments are sizes, for each element's outermost atoms, however deep those lie. Each is within a sphere whose radius is about 0.4 of its atom's shortest bond, so a change in that bond at the face changes the value by that alone.", "The slab's two sides differ, so its energy and stress are their means, and any pair of numbers is in the order of the terminations.", "The slab is bare and stoichiometric. A learned potential (PET-OMat) chose its cut and starting positions, from which r²SCAN relaxed it, with its middle held. A reconstruction may have been missed, and no other thickness was tried."], "caution": "The crystal's structure or ground state is in some doubt; see the notes after the results.", "values": {"mean_surface_energy_J_per_m2": 1.88, "work_function_eV": [4.21, 4.54], "mean_tensile_surface_stress_averaged_over_directions_N_per_m": 2.3, "outer_atoms_move_out_from_slab_middle_A": [{"Al": 0.1, "Zr": -0.2}, {"Al": 0.05}], "moment_within_spheres_of_topmost_atoms_μB": [{"Ti": 0.3}, {"Ti": {"least": 0.2, "greatest": 0.62}}], "their_moment_within_spheres_in_the_crystal_μB": [{"Ti": 0.36}, {"Ti": 0.36}]}, "structure": {"cell": {"a": 6.691, "c": 5.37}, "sites": [["Zr", "2a", 0, 0, 0], ["Ti", "4d", 0, 0.5, 0.25], ["Al", "8h", 0.3049, 0.3049, 0]], "relaxed_in": "r²SCAN", "starting_structure": "a calculated one from the Alexandria database", "slab": {"atoms": 42, "thickness_A": 14.2, "surface_cell": {"a": 5.44, "b": 9.35, "gamma": 89.1}}}, "ground_state": {"method": "r²SCAN", "program": "dft", "energy_above_hull_meV_per_atom": 31, "magnetic_order": "antiferromagnetic", "kind_of_order_is_decided_in_this_method": false}, "notes_on_the_results": {"notes": ["The cut breaks 15.7 Ti–Al (2.77 Å), 15.7 Zr–Ti (3.57 to 3.63 Å), 11.8 Zr–Al (2.89 to 3.26 Å) and 7.9 Al–Al (2.61 Å) bonds per nm², for the two new faces together.", "The remaining notes are on the crystal's structure and ground state.", "The magnetic order is undecided, since the lowest states are too close to rank with confidence. DFT often gives a metal weak moments that the real one lacks, so this one's may not be real.", "In its magnetic order, a distortion strains the crystal by up to 0.5% and shifts atoms by up to 0.02 Å, which is averaged out in the structure that is given."]}, "run_times": {"this_property": ["The learned potential PET-OMat, first guess at the structure, which DFT may not use (14 atoms): 10 s on 4 vCPUs (AMD EPYC).", "The learned potential PET-OMat, screening and relaxations of candidate slabs, 4 runs: from 63 s (at most 96 atoms, 1 face) to 6.3 min (at most 96 atoms, 11 faces) on 16 vCPUs (AMD EPYC), summing to 13 min.", "r²SCAN relaxation in a fixed cell, 3 runs (spin-polarised, cell with vacuum): from 85 s (56 atoms, 25 k-points, 5 steps) to 3.3 min (42 atoms, 28 k-points, 6 steps) on 16 vCPUs, summing to 6.4 min.", "r²SCAN single point, 6 runs (spin-polarised): from 30 s (14 atoms, 800 k-points) to 2.5 min (42 atoms, 60 k-points, cell with vacuum) on 16 vCPUs, summing to 7.1 min.", "Together these used 7.0 vCPU-hours.", "These runs were for 3 cuts of its faces together."]}}